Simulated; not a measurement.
{"formula": "Na2AgPdF6", "space_group": "P1", "property": "band gap", "method": {"name": "HSE06, without phonons or spin–orbit coupling", "program": "dft", "known_error": "In our one test on a magnet of a 4d or 5d metal HSE06's gap was about 2 eV wider than the measured one, and in 44 magnetic insulators of 3d metals it missed by 0.7 eV on average."}, "notes": ["The least direct gap is taken within one spin.", "HSE06's band edges were sought on its k-mesh, at points where the ground state's bands lie at or near their edges, and where its own levels pointed to a narrower gap. So a place that symmetry doesn't fix is usually taken from those bands, and is only rough.", "Coordinates of k are in the reciprocal axes of the conventional cell.", "The remaining notes are on the crystal's structure and ground state.", "r²SCAN can choose the wrong magnetic order, or give one to a crystal that really has none."], "structure": {"cell": {"a": 5.642, "b": 5.665, "c": 5.987, "alpha": 62.95, "beta": 62.41, "gamma": 60.94}, "sites": [["Na", "1a", 0, 0, 0], ["Na", "1a", 0.4871, 0.4808, 0.5293], ["Ag", "1a", 0.2014, 0.1961, 0.3903], ["Pd", "1a", 0.6925, 0.6884, 0.9162], ["F", "1a", 0.047, 0.7842, 0.7039], ["F", "1a", 0.3384, 0.6003, 0.1524], ["F", "1a", 0.4184, 0.0676, 0.6928], ["F", "1a", 0.6044, 0.8913, 0.157], ["F", "1a", 0.7914, 0.4498, 0.7015], ["F", "1a", 0.8886, 0.3093, 0.1945]], "relaxed_in": "r²SCAN", "starting_structure": "a calculated one from the Alexandria database"}, "values": {"band_gap_eV": 1.63, "gap_type": "indirect", "valence_top_at": "Γ", "conduction_bottom_at": "zone-boundary point k = (0.5, 0, 0)", "least_direct_gap_eV": 1.89, "least_direct_gap_at": "near k = (0.21, 0, −0.18)", "sizes_of_the_largest_moments_within_atomic_spheres_μB": {"Pd": 0.63, "F": 0.11}}, "ground_state": {"method": "r²SCAN", "program": "dft", "energy_above_hull_meV_per_atom": 27, "band_gap_eV": 0.29, "magnetic_order": "ferromagnetic"}, "notes_on_the_results": {"notes": ["Both edges belong to the majority spin."]}, "run_times": {"this_property": ["HSE06 single point with band energies, 2 runs (10 atoms, 60 k-points, spin-polarised): 43 s (bands at 9 k-points) and 68 s (bands at 14 k-points) on 16 vCPUs (Intel Xeon)."]}}